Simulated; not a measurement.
{"formula": "SrIn2Se2S2", "space_group": "Cccm", "property": "electronic permittivity and Born charges", "method": {"name": "HSE06 perturbation theory, with the ions held, on the structure from r²SCAN+rVV10", "program": "dft", "known_error": "In our tests of HSE06 on 19 crystals without moments, the electronic permittivity was typically 2% from the measured one, and at worst 35% too low."}, "notes": ["The indices and the reflectance, at normal incidence, hold well below the gap and above the vibrations, and the polarisability is by Clausius and Mossotti's relation. A single permittivity is a mean over directions, and the single index and the reflectance follow from the mean electronic permittivity. The principal indices are listed lowest first, and the birefringence is their spread.", "Tensors have x along a and y in the plane of a and b, and a Born tensor is that of the atom at its site's listed position, with a row for each direction of the field.", "The structure's stability wasn't tested in HSE06.", "The remaining notes are on the crystal's structure and ground state.", "The gap in r²SCAN+rVV10 is typically 20 to 30% too narrow, by our tests."], "caution": "Some of these results are doubtful; see the notes after them.", "structure": {"cell": {"a": 6.661, "b": 10.644, "c": 10.784}, "sites": [["Sr", "4a", 0, 0, 0.25], ["In", "8l", 0.0028, 0.2769, 0], ["Se", "8k", 0.25, 0.25, 0.318], ["S", "8l", 0.2146, 0.0763, 0]], "relaxed_in": "r²SCAN+rVV10", "starting_structure": "a calculated one, made by putting other elements into a structure from the Materials Project or the Crystallography Open Database and relaxing it with the learned potential PET-OMat"}, "values": {"electronic_permittivity": 5.52, "refractive_index": 2.35, "principal_refractive_indices": [2.19, 2.296, 2.55], "birefringence": 0.36, "reflectance_below_the_gap": 0.162, "electronic_polarisability_Å3_per_formula_unit": 27.4, "electronic_permittivity_tensor": [[6.5, 0, 0], [0, 4.8, 0], [0, 0, 5.27]], "born_charges_e": [{"site": "Sr", "mean": 2.61, "tensor": [[2.06, 0, 0], [0, 2.89, 0], [0, 0, 2.86]]}, {"site": "In", "mean": 2.85, "tensor": [[3.71, 0.12, 0], [-0.06, 2.28, 0], [0, 0, 2.55]]}, {"site": "Se", "mean": -1.94, "tensor": [[-2.19, -0.22, 0], [-0.32, -1.48, 0], [0, 0, -2.14]]}, {"site": "S", "mean": -2.21, "tensor": [[-2.55, 0, 0], [-0.16, -2.24, 0], [0, 0, -1.84]]}]}, "ground_state": {"method": "r²SCAN+rVV10", "program": "dft", "energy_above_hull_meV_per_atom": 13, "magnetic_order": "none"}, "notes_on_the_results": {"notes": ["Those differ slightly, which adds to the error of any difference between the runs, and can by itself fail a check.", "The field's first k-mesh was too coarse, so HSE06's response is from a finer one."]}, "run_times": {"this_property": ["HSE06 single point (14 atoms, 16 k-points): 18 s on 16 vCPUs (AMD EPYC).", "HSE06 DFPT permittivity and Born charges with their ground state (14 atoms, 16 k-points): 13 min on 32 vCPUs (AMD EPYC).", "r²SCAN DFPT permittivity and Born charges with their ground state (14 atoms, 16 k-points): 71 s on 16 vCPUs (AMD EPYC).", "r²SCAN DFPT permittivity and Born charges with their ground state (14 atoms, 48 k-points, further k-points of its own for the field's response): 24 s on 16 vCPUs (AMD EPYC).", "HSE06 DFPT permittivity and Born charges with their ground state (14 atoms, 63 k-points, further k-points of its own for the field's response): 2.1 min on 32 vCPUs (AMD EPYC).", "Together these used 8.4 vCPU-hours."]}}